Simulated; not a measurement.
{"formula": "KMo6S8", "space_group": "R-3", "property": "a calculation that gave no result", "of": {"calculation": "magnetocrystalline anisotropy", "settings": {"functional": "r2SCAN", "self-consistent": false}}, "method": {"name": "magnetocrystalline anisotropy, for the crystal as relaxed in r²SCAN", "program": "dft"}, "caution": "The crystal's structure or ground state is in some doubt; see the notes after the results.", "structure": {"cell": {"a": 9.356, "c": 11.699}, "sites": [["K", "3a", 0, 0, 0], ["Mo", "18f", 0.009, 0.1679, 0.4042], ["S", "6c", 0, 0, 0.2478], ["S", "18f", 0.0203, 0.3141, 0.5832]], "relaxed_in": "r²SCAN", "starting_structure": "a calculated one from the Materials Project"}, "ground_state": {"method": "r²SCAN", "program": "dft", "energy_above_hull_meV_per_atom": 29, "magnetic_order": "ferromagnetic", "kind_of_order_is_decided_in_this_method": false}, "notes_on_the_results": {"notes": ["The anisotropy is not settled, since the spins' response to spin–orbit coupling could not be solved.", "The remaining notes are on the crystal's structure and ground state.", "The magnetic order is undecided, since a rougher run with opposed spins, which are slight within the atomic spheres, ended near or below parallel spins and wasn't followed up. DFT often gives a metal weak moments that the real one lacks, so this one's may not be real."]}, "run_times": {"this_calculation": ["r²SCAN single point with force-theorem magnetic anisotropy, stopped by an error (15 atoms, 128 k-points, spin-polarised): 48 s on 16 vCPUs (AMD EPYC)."]}}